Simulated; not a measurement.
{"formula": "Zr3IrPt2Al3", "space_group": "P-62m", "property": "electric field gradients and quadrupole couplings", "method": {"name": "r²SCAN", "program": "dft", "known_error": "These runs use's own PAW data, which differ from the ground state's."}, "notes": ["The gradients are for atoms at rest. Vzz is the tensor's principal value of largest size. A coupling is the size of eQVzz/h, for the isotope's tabulated quadrupole moment Q (Stone, IAEA, INDC(NDS)-0833, 2021).", "Spin–orbit coupling is left out, which can move the gradients at and beside Ir and Pt. In our tests it moved some heavy elements' by next to nothing, and Bi's in Bi₂Se₃ by over half.", "We haven't compared a gradient at Pt with measurement, so the known error doesn't cover it."], "caution": "Some of these results are doubtful; see the notes after them.", "structure": {"cell": {"a": 6.664, "c": 4.127}, "sites": [["Zr", "3f", 0.4114, 0, 0], ["Ir", "1a", 0, 0, 0], ["Pt", "2d", "1/3", "2/3", 0.5], ["Al", "3g", 0.7576, 0, 0.5]], "relaxed_in": "r²SCAN", "starting_structure": "a calculated one from the Open Quantum Materials Database"}, "values": {"sites": {"Zr": {"Vzz_1e21_V_per_m2": -3.69, "asymmetry": 0.69, "isotope": "91Zr", "quadrupole_coupling_size_MHz": 15.7, "highest_NQR_line_MHz": 4.37}, "Ir": {"Vzz_1e21_V_per_m2": -13.6, "asymmetry": 0.0, "Vzz_axis": "along c", "isotope": "191Ir", "quadrupole_coupling_size_MHz": 269, "highest_NQR_line_MHz": 134}, "Pt": {"Vzz_1e21_V_per_m2": -13.5, "asymmetry": 0.0}, "Al": {"Vzz_1e21_V_per_m2": -1.42, "asymmetry": 0.71, "isotope": "27Al", "quadrupole_coupling_size_MHz": 5.03, "highest_NQR_line_MHz": 1.4}}}, "ground_state": {"method": "r²SCAN", "program": "dft", "energy_above_hull_meV_per_atom": 0, "magnetic_order": "none"}, "notes_on_the_results": {"notes": ["By Löwdin's projections in the DFT code, Ir's d orbitals hold 8.06 electrons, and dxy + dx²−y² − (dxz + dyz)/2 − dz² is −0.02, with z along the axis of Vzz. These counts move charge from anions to cations, so they compare only between sites with like neighbours, and to about 0.03 electron. A positive imbalance makes Vzz more positive, but uneven p orbitals, which aren't counted, often outweigh it.", "The gradient at Pt is what is left of large parts that cancel.", "The gradient at Ir is less sure than the known error says.", "At Zr, Pt and Al, a coarser mesh of k-points may change the gradient by up to a quarter, or by 0.04 × 10²¹ V/m² where it is small."]}, "run_times": {"this_property": ["r²SCAN single point with electric field gradients (9 atoms, 2,940 k-points): 56 s on 4 vCPUs (Intel Xeon).", "r²SCAN single point with electric field gradients on a coarser k-mesh as a check (9 atoms, 1,600 k-points): 40 s on 4 vCPUs (Intel Xeon).", "r²SCAN single point (9 atoms, 768 k-points): 31 s on 4 vCPUs (AMD EPYC).", "Together these used 8.5 vCPU-minutes."]}}